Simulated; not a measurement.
{"formula": "SrTi2O5", "space_group": "C2", "property": "dielectric response", "method": {"name": "r²SCAN perturbation theory, at 0 K", "program": "dft", "known_error": "In our tests against measurements, in r²SCAN, electronic permittivities under 5, in transition metals' compounds, were typically 10% off (4 crystals), and static ones over 40 were from 6 to 130% too high, the largest worst (8, mostly measured at room temperature)."}, "notes": ["The indices and the reflectance, at normal incidence, hold well below the gap and above the vibrations, and the polarisability is by Clausius and Mossotti's relation. A single permittivity is a mean over directions, and the single index and the reflectance follow from the mean electronic permittivity. The principal indices are listed lowest first, and the birefringence is their spread.", "Tensors have x along a and y in the plane of a and b, and a Born tensor is that of the atom at its site's listed position, with a row for each direction of the field. An element's sites are numbered in the structure's order.", "The listed frequencies are harmonic, at Γ and transverse, with each degenerate set given once. Stability away from Γ wasn't calculated.", "The static permittivity is for a cell that keeps its shape, so it leaves out any part from a piezoelectric strain.", "The remaining notes are on the crystal's structure and ground state.", "The gap in r²SCAN is typically 20 to 30% too narrow, by our tests."], "structure": {"cell": {"a": 16.694, "b": 3.867, "c": 9.293, "beta": 102.14}, "sites": [["Sr", "2a", 0, 0, 0], ["Sr", "4c", 0.1409, 0.0014, 0.5013], ["Ti", "4c", 0.0384, 0.5237, 0.7088], ["Ti", "4c", 0.162, 0.4955, 0.1957], ["Ti", "4c", 0.2068, 0.4926, 0.8715], ["O", "2b", 0, 0.4898, 0.5], ["O", "4c", 0.0356, 0.9899, 0.7093], ["O", "4c", 0.0512, 0.4913, 0.1911], ["O", "4c", 0.1095, 0.4956, 0.9291], ["O", "4c", 0.154, 0.4966, 0.6804], ["O", "4c", 0.1725, 0.9949, 0.1638], ["O", "4c", 0.202, 0.498, 0.3851], ["O", "4c", 0.2356, 0.9942, 0.8964]], "relaxed_in": "r²SCAN", "starting_structure": "a guess, made by putting other elements into another crystal's structure, and relaxing or resizing it with learned potentials"}, "values": {"static_permittivity": 40.1, "electronic_permittivity": 4.78, "ionic_permittivity": 35.3, "refractive_index": 2.19, "principal_refractive_indices": [2.134, 2.181, 2.245], "birefringence": 0.111, "reflectance_below_the_gap": 0.139, "electronic_polarisability_Å3_per_formula_unit": 13.0, "static_permittivity_tensor": [[36.8, 0, -4.5], [0, 29.4, 0], [-4.5, 0, 54.3]], "electronic_permittivity_tensor": [[4.76, 0, 0.02], [0, 5.04, 0], [0.02, 0, 4.56]], "born_charges_e": [{"site": "Sr1", "mean": 2.79, "tensor": [[2.86, 0, 0.12], [0, 2.57, 0], [-0.2, 0, 2.94]]}, {"site": "Sr2", "mean": 2.64, "tensor": [[2.51, 0, -0.24], [0.09, 2.58, -0.01], [-0.19, 0, 2.83]]}, {"site": "Ti1", "mean": 5.81, "tensor": [[5.27, 0.03, -0.1], [0, 6.87, 0.05], [0.5, 0.17, 5.3]]}, {"site": "Ti2", "mean": 4.99, "tensor": [[5.03, 0.04, -0.2], [0.01, 5.58, -0.02], [-0.35, 0, 4.37]]}, {"site": "Ti3", "mean": 4.84, "tensor": [[5.24, -0.06, 0.66], [-0.02, 4.92, -0.03], [0.28, -0.03, 4.38]]}, {"site": "O1", "mean": -2.79, "tensor": [[-1.34, 0, -0.49], [0, -1.64, 0], [-0.54, 0, -5.4]]}, {"site": "O2", "mean": -2.88, "tensor": [[-1.53, 0.01, 0.05], [0.06, -5.62, 0.01], [-0.05, -0.09, -1.49]]}, {"site": "O3", "mean": -2.79, "tensor": [[-5.09, 0.08, 0.73], [0.13, -1.6, -0.06], [0.74, -0.04, -1.67]]}, {"site": "O4", "mean": -2.46, "tensor": [[-3.32, 0.03, -0.13], [0.02, -1.33, 0.04], [0, 0.05, -2.75]]}, {"site": "O5", "mean": -2.41, "tensor": [[-2.65, 0.09, -0.7], [0.11, -1.54, 0], [-0.84, 0, -3.05]]}, {"site": "O6", "mean": -2.84, "tensor": [[-2.56, -0.01, 0.36], [-0.02, -4.69, 0], [0.32, 0, -1.28]]}, {"site": "O7", "mean": -2.13, "tensor": [[-1.56, -0.01, -0.29], [0, -1.54, 0.03], [-0.13, 0, -3.3]]}, {"site": "O8", "mean": -2.77, "tensor": [[-2.1, 0.03, 0.04], [0.01, -4.08, 0], [0.09, 0.02, -2.12]]}], "infrared_active_frequencies_cm-1": [48, 60, 91, 94, 107, 110, 114, 118, 123, 134, 145, 147, 152, 153, 166, 172, 177, 200, 202, 203, 215, 218, 226, 249, 256, 264, 266, 271, 279, 291, 299, 306, 311, 320, 328, 330, 335, 337, 338, 342, 349, 356, 368, 384, 415, 415, 425, 432, 439, 456, 461, 485, 490, 505, 524, 537, 553, 554, 562, 608, 632, 668, 675, 709, 734, 771, 798, 838, 869], "permittivity_that_each_adds": [8.79, 2.35, 0.01, 0.35, 0.02, 0.01, 0.07, 6.96, 0.01, 0.28, 2.22, 0.45, 0.04, 0.42, 0.02, 0.12, 0.42, 0.0, 0.09, 0.0, 0.0, 0.0, 0.0, 0.78, 0.23, 0.23, 0.06, 1.15, 3.01, 0.03, 0.05, 0.51, 0.63, 0.42, 0.06, 0.05, 1.65, 0.21, 0.04, 0.02, 0.03, 0.01, 0.15, 0.01, 0.8, 0.14, 0.03, 0.37, 0.0, 0.0, 0.31, 0.0, 0.01, 0.04, 0.01, 0.0, 0.17, 0.47, 0.08, 0.0, 0.41, 0.15, 0.0, 0.26, 0.0, 0.07, 0.0, 0.03, 0.0], "other_optical_frequencies_cm-1": [], "highest_polar_longitudinal_frequency_cm-1": 878}, "ground_state": {"method": "r²SCAN", "program": "dft", "energy_above_hull_meV_per_atom": 11, "magnetic_order": "none"}, "notes_on_the_results": {"notes": ["Of the 35.3 that the ions add to the mean permittivity, 8.79 comes from the vibration at 48 cm⁻¹ (kinetic energy 52% Sr, 26% O and 22% Ti), 6.96 from that at 118 cm⁻¹ (62% O and 33% Sr) and 3.01 from that at 279 cm⁻¹ (63% O and 36% Ti). The polar vibrations' mean frequency, weighted by what each adds and taken over inverse squares, is 82 cm⁻¹.", "The lowest optical vibration's kinetic energy is 52% Sr, 26% O and 22% Ti, and the highest one's 80% O and 20% Ti."]}, "run_times": {"this_property": ["r²SCAN DFPT Γ-point phonons, permittivity and Born charges with their ground state (24 atoms, 36 k-points, further k-points of its own for the field's response): 99 s on 16 vCPUs (AMD EPYC).", "r²SCAN DFPT Γ-point phonons with their ground state (24 atoms, 144 k-points): 3.3 min on 16 vCPUs (AMD EPYC).", "Together these used 79 vCPU-minutes."]}}